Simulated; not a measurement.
{"formula": "GdBrF2", "space_group": "R-3m", "property": "band gap", "method": {"name": "HSE06, without phonons or spin–orbit coupling", "program": "dft", "known_error": "In our tests on 19 halides to which it gave over 6 eV, HSE06 was 2 eV narrower than the measured gap on average."}, "notes": ["HSE06 with spin–orbit coupling isn't set up here for magnets.", "Coordinates of k are in the reciprocal axes of the conventional cell.", "The remaining notes are on the crystal's structure and ground state.", "r²SCAN+rVV10 can choose the wrong magnetic order, or give one to a crystal that really has none."], "caution": "The crystal's structure or ground state is in some doubt; see the notes after the results.", "structure": {"cell": {"a": 3.989, "c": 31.385}, "sites": [["Gd", "6c", 0, 0, 0.1125], ["Br", "6c", 0, 0, 0.2833], ["F", "6c", 0, 0, 0.1856], ["F", "6c", 0, 0, 0.4511]], "relaxed_in": "r²SCAN+rVV10", "starting_structure": "a calculated one, made by putting other elements into a structure from the Materials Project or the Crystallography Open Database and relaxing it with the learned potential PET-OMat"}, "values": {"band_gap_eV": 6.09, "gap_type": "direct", "valence_top_at": "Γ", "conduction_bottom_at": "Γ", "least_direct_gap_eV": 6.09, "band_gap_with_spin_orbit_eV": null}, "ground_state": {"method": "r²SCAN+rVV10", "program": "dft", "energy_above_hull_meV_per_atom": 0, "band_gap_eV": 3.61, "magnetic_order": "ferromagnetic", "kind_of_order_is_decided_in_this_method": false}, "notes_on_the_results": {"notes": ["Both edges belong to the majority spin.", "The valence bands are as high at the zone-boundary point k = (0, 0, 1.5), to within 0.01 eV.", "The remaining notes are on the crystal's structure and ground state.", "The magnetic order is undecided, since the lowest states are too close to rank with confidence."]}, "run_times": {"this_property": ["HSE06 single point with band energies (8 atoms, 49 k-points, bands at 4 k-points, spin-polarised): 26 s on 16 vCPUs (AMD EPYC)."]}}